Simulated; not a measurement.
{"molecule": "MeCHO", "what": "The cross section and rate for the ionisation of acetaldehyde by electrons, with its polarisability, in the gas", "formula": "C2H4O", "smiles": "CC=O", "about": "Each species is calculated as one molecule in vacuum, in its lowest form found. Molecules are chosen to fill series, and some have never been made.", "series": ["The ions of aldehydes and ketones, in the gas"], "method": {"structure": "The lowest form found of the neutral, a singlet, from starts that the learned potential OrbMol-v2 proposed. It was relaxed in ωB97X-D3(BJ), in PySCF.", "cross_section": "The binary-encounter-Bethe (BEB) model of Kim and Rudd (Phys. Rev. A 50, 3954), a formula with no fitted constant, on the binding and kinetic energies of Hartree–Fock orbitals from PySCF 2.15.1. Those are in def2-TZVP. The level with the largest share (98%) of the orbital that ωB97X-D3(BJ)'s ion lacks is moved to ωB97M-V's vertical ionisation energy, as is any that lies above that, and the others keep Hartree–Fock's energies, which are often too deep. The rates depend strongly on those levels, so they're rougher than the peak. It's the total over all the ions that a collision gives, but leaves out excitation followed by autoionisation. Orbitals of like energies are listed together.", "on_G₀W₀'s_levels": "The same sum, on ωB97X-D3(BJ)'s orbitals in that basis, with their binding energies from PySCF's G₀W₀ (density-fitted, by analytic continuation), and with no level moved. Each estimates a band of the photoelectron spectrum, without spin–orbit coupling, though beyond about 20 eV a real band often breaks up into satellites. Levels that DFT puts deeper than 40 eV only keep DFT's energies, and are marked so. A level's make-up is Löwdin's, in the free atoms' orbitals.", "dipole_and_polarisability": "ωB97M-V without its VV10 term, in PySCF, with all electrons in x2c-TZVPPall and diffuse functions. The polarisability is the electronic part alone, from the dipole in small static fields."}, "checks_against_measurements": ["On 13 measured peak cross sections of main-group molecules (etchants, CO2 and halides of Si, Ga, Ge and Sn), BEB on Hartree–Fock's levels is off by a mean of 1.54 Å² (20.6%), and it misses the limits that were set beforehand (20% in values, 50% in their differences, and 85% of those with the right sign). Its mean signed error is -9.8%, and its largest is 3.71 Å². Its differences between related molecules are 38% off, and 10 of the 11 that are clearly not zero have the right sign. On those 13, BEB on G₀W₀'s levels is off by 22.7%, and misses the limits too. On 7 more (alcohols, oxides of nitrogen and C2H2), which are too few to judge, the two are off by 12.5% and 20.6%, or 16.1% and 19.5% with a rough value for SiMe4.", "The rates, and the cross sections away from the peak, aren't checked.", "On 240 measured photoelectron bands up to 20 eV, of 50 small closed-shell molecules with no metal (matched in order), G₀W₀ is off by a mean of 0.24 eV (1.6%) and at most 1.0 eV, which passes the limit of 3% that was set beforehand. On 58 measured first bands of closed shells, many with heavy atoms, G₀W₀ is off by a mean of 0.15 eV (1.3%) and at most 0.5 eV, which passes the limit of 3% that was set beforehand. Radicals' aren't checked.", "On 16 measured polarisabilities (of hydrides, halides, three metallocenes and OsO4), ωB97M-V is off by a mean of 0.31 Å³ (3.6%), which passes the limit of 6% that was set beforehand, as do its trends. Its mean signed error is -2.2%, and its largest is 0.93 Å³. Its differences between related molecules are 11% off, and 23 of the 23 that are clearly not zero have the right sign."], "vertical_ionisation_energy_eV": {"ωB97M-V": 10.18, "PBE0-D3(BJ)": 10.07, "r²SCAN-D4": 9.96, "B2GP-PLYP-D3(BJ)": 10.28, "CCSD(T)": 10.3}, "Hartree–Fock_orbitals_[binding_eV,kinetic_eV,electrons]": [[11.6, 55.9, 2, "moved to the ionisation energy"], [13.8, 45.7, 2], [15.3, 31.8, 2], [16.5, 28.6, 2], [17.0, 51.1, 2], [18.4, 45.3, 2], [21.8, 42.8, 2], [27.8, 38.6, 2], [38.0, 72.9, 2], [307.2, 435.9, 4], [559.4, 794.4, 2]], "BEB_cross_section_Å²": {"12 eV": 0.163, "15 eV": 0.485, "20 eV": 1.56, "30 eV": 3.58, "50 eV": 5.5, "70 eV": 6.09, "100 eV": 6.13, "200 eV": 5.08, "500 eV": 3.08, "1000 eV": 1.89}, "its_peak": {"eV": 86, "Å²": 6.17}, "BEB_rate_coefficient_for_Maxwellian_electrons_m³_per_s": {"kT = 2 eV": {"value": 8.8e-17, "with_the_methods'_highest_and_lowest_ionisation_energies": [8.2e-17, 9.8e-17]}, "kT = 3 eV": {"value": 7.8e-16, "with_the_methods'_highest_and_lowest_ionisation_energies": [7.5e-16, 8.4e-16]}, "kT = 5 eV": {"value": 5.8e-15, "with_the_methods'_highest_and_lowest_ionisation_energies": [5.7e-15, 6e-15]}, "kT = 10 eV": {"value": 3.5e-14, "with_the_methods'_highest_and_lowest_ionisation_energies": [3.5e-14, 3.6e-14]}}, "on_G₀W₀'s_levels": {"G₀W₀_levels_[binding_eV,kinetic_eV,electrons,make-up]": [[10.4, 58.8, 2, "70% O 2p"], [13.5, 46.5, 2, "51% O 2p, 33% C 2p"], [14.6, 35.1, 2, "48% C 2p, 36% H 1s"], [15.6, 53.4, 2, "44% O 2p, 37% C 2p"], [15.8, 30.5, 2, "60% C 2p, 22% H 1s"], [16.8, 42.0, 2, "46% C 2p, 28% O 2p"], [19.9, 41.5, 2, "31% C 2p, 27% H 1s"], [24.6, 39.5, 2, "51% C 2s, 26% H 1s"], [32.5, 73.6, 2, "56% O 2s"], [281.0, 435.4, 4, "99% C 1s", "DFT's"], [522.9, 793.8, 2, "100% O 1s", "DFT's"]], "BEB_cross_section_Å²": {"12 eV": 0.128, "15 eV": 0.473, "20 eV": 1.75, "30 eV": 3.96, "50 eV": 6.0, "70 eV": 6.59, "100 eV": 6.6, "200 eV": 5.44, "500 eV": 3.29, "1000 eV": 2.02}, "its_peak": {"eV": 84, "Å²": 6.66}, "BEB_rate_coefficient_for_Maxwellian_electrons_m³_per_s": {"kT = 2 eV": 8.2e-17, "kT = 3 eV": 8e-16, "kT = 5 eV": 6.3e-15, "kT = 10 eV": 3.8e-14}, "agreement": "Its first level, at 10.42 eV, is 2% above ωB97M-V's vertical ionisation energy. Its peak is 8% above that on Hartree–Fock's levels, and its rate at kT = 3 eV is 3% above theirs."}, "in_ωB97M-V": {"dipole_moment_D": 2.86, "mean_polarisability_Å³": 4.51}, "atoms_in_ωB97X-D3(BJ)_Å": "C 0.000 0.000 0.000; C 1.486 0.199 0.105; O 2.222 -0.491 0.761; H -0.512 0.905 0.341; H -0.315 -0.857 0.595; H -0.274 -0.147 -1.050; H 1.893 1.053 -0.478", "run_times": ["ωB97X-D3(BJ) relaxations of a neutral species, with its vibrations, and its single points in four functionals and with spin–orbit coupling, and its ions at that structure, its Hartree–Fock orbitals and its dipole in small fields, in PySCF (7 atoms): 124 s on 4 vCPUs (AMD EPYC).", "ωB97X-D3(BJ) single points of a neutral and its cation, with the neutral's Hartree–Fock orbitals and G0W0 levels, in PySCF (7 atoms): 15 s on 4 vCPUs (AMD EPYC)."]}